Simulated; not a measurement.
{"formula": "K3PtHS2O6Cl2", "space_group": "Cmc2_1", "property": "orbital make-up of the electronic states", "method": {"name": "r²SCAN, with Löwdin's projections of the states", "program": "our DFT code", "known_error": "In our tests on 61 crystals, our DFT code and VASP agreed within 0.05 eV on a centre and 1 point on a share nine times in ten, but another choice of orbitals often changes a share by 10 to 60% of itself, and typically moves a centre by 0.1 eV, or by 0.3 for an early metal's d and 0.7 for a metal's p."}, "notes": ["Our DFT code projects the states on free atoms' orbitals, made orthogonal by Löwdin's method, and our own script averages over energy, so counts and shares are approximate.", "A shell's centre is the mean energy of the middle 80% of its filled states, over all its element's atoms, and its marks are the means around their 10% and 90% points. Its count includes its share of the bonds, so a formally empty shell has one too.", "Energies are from the valence-band top, and states are counted down to −12 eV, or −17 for K 3p. A shell may have gaps between its marks, so its centre is a mean and needn't be a level. Weight in a distant band can pull a mark far out, and the centre too.", "The shares of the highest filled and the lowest empty state are means over any states that are degenerate with them. Those within 0.3 eV can differ, since a flatter band nearby can outweigh that state.", "The rest of the states lies in shells that aren't named, such as most elements' outer s, or in no orbital, as between the atoms. Most metals' empty p shells aren't projected on, so their neighbours' counts and shares take in part of that weight.", "These states are calculated without spin–orbit coupling, which would split Pt 5d.", "The remaining notes are on the crystal's structure and ground state.", "In our tests on compounds of Rh, Ir, Pd, Pt or Au with oxygen or a halogen, the gap in r²SCAN was typically 30 to 50% narrower than HSE06's, which may itself be too wide.", "With spin–orbit coupling a gap in r²SCAN is usually too narrow, so it needn't be nearer the real one than the gap without."], "caution": "Some of these results are doubtful; see the notes after them.", "values": {"filled_shells": {"K 3p": {"electrons_per_atom": 6.0, "centre_eV": -11.51, "lower_mark_eV": -11.7, "upper_mark_eV": -11.4}, "Pt 5d": {"electrons_per_atom": 8.8, "centre_eV": -1.53, "lower_mark_eV": -4.5, "upper_mark_eV": -0.2}, "H 1s": {"electrons_per_atom": 0.4, "centre_eV": -8.72, "lower_mark_eV": -10.6, "upper_mark_eV": -4.4}, "S 3p": {"electrons_per_atom": 1.9, "centre_eV": -6.59, "lower_mark_eV": -9.4, "upper_mark_eV": -3.2}, "Cl 3p": {"electrons_per_atom": 5.6, "centre_eV": -1.95, "lower_mark_eV": -3.6, "upper_mark_eV": -0.6}, "O 2p": {"electrons_per_atom": 4.9, "centre_eV": -3.06, "lower_mark_eV": -7.2, "upper_mark_eV": -0.7}}, "shares_within_0.3_eV_of_the_valence_band_top_percent": {"Pt 5d": 50, "O 2p": 20, "Cl 3p": 8, "S 3p": 3, "the rest": 18}, "shares_within_0.3_eV_of_the_conduction_band_bottom_percent": {"Pt 5d": 36, "Cl 3p": 15, "O 2p": 13, "S 3p": 12, "the rest": 24}, "shares_of_the_highest_filled_state_percent": {"Pt 5d": 43, "O 2p": 25, "S 3p": 5, "Cl 3p": 2, "the rest": 25}, "shares_of_the_lowest_empty_state_percent": {"Pt 5d": 35, "Cl 3p": 12, "O 2p": 11, "S 3p": 10, "the rest": 31}}, "structure": {"cell": {"a": 15.078, "b": 10.445, "c": 7.046}, "sites": [["K", "4a", 0, 0.1244, 0], ["K", "8b", 0.2211, 0.3582, 0.1835], ["Pt", "4a", 0, 0.2472, 0.5341], ["H", "4a", 0, 0.4883, 0.7551], ["S", "8b", 0.1093, 0.3505, 0.6858], ["Cl", "8b", 0.1107, 0.1188, 0.3779], ["O", "8b", 0.0789, 0.4836, 0.7488], ["O", "8b", 0.131, 0.2746, 0.8572], ["O", "8b", 0.189, 0.3703, 0.5697]], "relaxed_in": "r²SCAN", "starting_structure": "a measured one from the Crystallography Open Database"}, "ground_state": {"method": "r²SCAN", "program": "our DFT code", "energy_above_hull_meV_per_atom": 46, "magnetic_order": "none"}, "notes_on_the_results": {"notes": ["What a shell has below the lowest energy that is counted, as in the 2s bands of N, O and F, is left out, so its count can be short. That limit may run through a band here, so the marks and centres of H 1s may depend on it.", "The highest energy at which K 3p holds most of the states is −11.32 eV, and the next band begins 0.70 eV above that."]}, "run_times": {"this_property": ["Our DFT code, r²SCAN single point with density of states (30 atoms, 36 k-points, 392-point k-mesh for the density of states): 1.7 min on 16 vCPUs (AMD EPYC)."]}}